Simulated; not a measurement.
{"formula": "K2PuCl5", "space_group": "Pnma", "property": "refractive index and optical absorption", "method": {"name": "r²SCAN+rVV10 by independent particles, moved to HSE06's gap, without excitons, local fields, phonons or spin–orbit coupling", "program": "dft", "known_error": "We have no test on magnets, and in our tests on 54 other crystals with direct gaps over 1.2 eV, it missed the refractive index measured below the gap by 3% on average."}, "notes": ["Spin–orbit coupling, which is left out, splits a partly filled f shell, and may change the gap and this spectrum markedly.", "The onsets share the error of HSE06's gap. We have no test on such magnets, and in our tests on four magnetic dioxides of actinides HSE06 missed the measured gap by 0.3 eV on average.", "The remaining notes are on the crystal's structure and ground state.", "A partly filled 5f shell has several states in r²SCAN, and a calculation can end in one that is up to 0.1 eV per atom above the lowest, with another gap and another ranking of the magnetic orders.", "r²SCAN puts the filled 5f levels of plutonium too high and the empty ones too low, so the real gap may be much wider than r²SCAN's, as it was by 1.5 to 2 eV in our tests of three dioxides.", "With spin–orbit coupling a gap in r²SCAN+rVV10 is usually too narrow, so it needn't be nearer the real one than the gap without.", "r²SCAN+rVV10 can choose the wrong magnetic order, or give one to a crystal that really has none."], "caution": "The crystal's structure or ground state is in some doubt; see the notes after the results.", "values": {"refractive_index_at_long_wavelengths": 1.69, "electronic_permittivity": 2.87, "refractive_index_at_589_nm": 1.72, "refractive_index_at_589_nm_by_polarisation": {"along a": 1.71, "along b": 1.73, "along c": 1.71}, "birefringence_at_long_wavelengths": 0.015, "birefringence_at_589_nm": 0.021, "abbe_number": 44, "onset_of_direct_absorption_at_1_per_μm_eV": 3.48, "onset_above_band_gap_eV": 0.05, "onset_of_direct_absorption_at_10_per_μm_eV": 6.05, "direct_absorption_at_589_nm_per_μm": 0, "efficiency_of_an_ideal_solar_cell_0.5_μm_thick_by_direct_absorption_percent": 1.1}, "structure": {"cell": {"a": 12.495, "b": 8.747, "c": 7.839}, "sites": [["K", "8d", 0.1699, 0.0065, 0.0574], ["Pu", "4c", 0.0041, 0.25, 0.5703], ["Cl", "4c", 0.0063, 0.25, 0.928], ["Cl", "4c", 0.1851, 0.25, 0.3736], ["Cl", "4c", 0.2921, 0.25, 0.8376], ["Cl", "8d", 0.0778, 0.5413, 0.6706]], "relaxed_in": "r²SCAN+rVV10", "starting_structure": "a measured one from the Crystallography Open Database"}, "ground_state": {"method": "r²SCAN+rVV10", "program": "dft", "energy_above_hull_meV_per_atom": 0, "magnetic_order": "ferromagnetic", "kind_of_order_is_decided_in_this_method": false}, "notes_on_the_results": {"notes": ["Every transition is moved up by 2.49 eV, which makes the least direct gap 3.43 eV, as in HSE06. That is also its band gap.", "The transition across r²SCAN+rVV10's least direct gap, at Γ, is forbidden or nearly so: its Kane energy 2|p|²/m is under 0.01 eV. No transition at that point up to 3.0 eV higher has a mean Kane energy of 1 eV.", "Some polarisation reaches 1 per μm at 3.46 eV, and each has done so by 4.60 eV. But they don't all reach it at once until 5.74 eV. By axis, it is first reached at 3.69 eV along a, 3.46 eV along b and 4.59 eV along c.", "Up to 10 eV, the mean ε₂, smoothed, has peaks of 0.23 at 3.6 eV, 1.1 at 6.6 eV and 2.3 at 9.2 eV.", "The shift exceeds the gap that it corrects, so the strength of the absorption near the edge is uncertain. Where that absorption is strong, the index is uncertain too, even at long wavelengths. In a magnet one shift for all transitions is crude, and those within an ion's own shell, which colour many such crystals, are missing. With Pu, spin–orbit coupling could lower the edge by anything from almost nothing to about 1.2 eV, depending on which states form it. If p, d or f levels of Pu form a band edge, spin–orbit coupling mixes them, which can brighten a weak or forbidden transition, though not one that parity forbids, and can shrink the spread between polarisations. r²SCAN+rVV10 misplaces the f levels of Pu, so the transitions from or to them are unreliable.", "The remaining notes are on the crystal's structure and ground state.", "The ground state's moments on plutonium are the spins alone, without the orbital moments that spin–orbit coupling brings. The real moments on plutonium, and their order, may be quite different, or they may vanish.", "The magnetic order is undecided, since the lowest states are too close to rank with confidence.", "The ground state's band edges weren't searched for again with spin–orbit coupling, so its gap with that may be too wide."]}, "run_times": {"this_property": ["HSE06 single point with band energies, 2 runs (32 atoms, 8 k-points, bands at 5 k-points, spin-polarised): 12 to 13 min each on 32 vCPUs (AMD EPYC).", "PBEsol+U single point, 2 runs (32 atoms, 4 k-points, spin-polarised): 35 to 43 s each on 4 vCPUs (AMD EPYC).", "PBEsol+U search for the lowest filling of the orbitals (32 atoms, 4 k-points, spin-polarised, light settings): 5.5 min on 4 vCPUs (AMD EPYC).", "r²SCAN+rVV10 single point with independent-particle optics, 2 runs (32 atoms, 64 k-points, spin-polarised): 4.0 min (1 k-point for the optics, 97 empty bands) and 54 min (201 empty bands) on 16 vCPUs (AMD EPYC).", "Together these used 30 vCPU-hours."]}}